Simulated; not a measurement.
{"formula": "TlMnNpSe3", "space_group": "P2_1/m", "property": "Mössbauer parameters", "of": {"nucleus": "237Np"}, "method": {"name": "r²SCAN+rVV10", "program": "dft", "known_error": "In our tests its isomer shifts missed 6 measured ones by 6 mm/s on average, of a range of 92."}, "notes": ["The parameters are for atoms at rest. They are calculated with harder PAW data than usual. Velocities are for the γ ray of 59.54 keV. The coupling is eQVzz, for the ground level's tabulated quadrupole moment Q of +3886 mb (Stone, IAEA, INDC(NDS)-0833, 2021).", "The isomer shift is against NpAl₂, from the density at the nucleus by a straight line that is fitted to the measured shifts of 6 sites. So few sites, of which only one is in a metal, make the known error itself unsure. The one of Np(VI) was missed by 16 mm/s when it was left out of the fit. We haven't compared this nucleus's calculated couplings with measured ones.", "Spin–orbit coupling is left out, which can move the gradients at and beside Tl and Np. In our tests it moved some heavy elements' by next to nothing, and Bi's in Bi₂Se₃ by over half.", "The gradients are those of the magnetic state, whose order, uneven filling of the orbitals or slight distortion can give a site a gradient or an asymmetry that the structure's symmetry forbids.", "The remaining notes are on the crystal's structure and ground state.", "A partly filled 5f shell has several states in r²SCAN, and a calculation can end in one that is up to 0.1 eV per atom above the lowest, with another gap and another ranking of the magnetic orders.", "The ground state's moments on neptunium are the spins alone, without the orbital moments that spin–orbit coupling brings. The real moments on neptunium, and their order, may be quite different, or they may vanish.", "r²SCAN puts the filled 5f levels of neptunium too high and the empty ones too low, so the real gap may be much wider than r²SCAN's.", "With spin–orbit coupling a gap in r²SCAN+rVV10 is usually too narrow, so it needn't be nearer the real one than the gap without.", "r²SCAN+rVV10 can choose the wrong magnetic order, or give one to a crystal that really has none."], "caution": "The crystal's structure or ground state is in some doubt; see the notes after the results.", "values": {"sites": {"Np": {"isomer_shift_mm_per_s": 20, "quadrupole_coupling_mm_per_s": null}}}, "structure": {"cell": {"a": 9.022, "b": 4.22, "c": 9.531, "beta": 104.17}, "sites": [["Tl", "2e", 0.1948, 0.25, 0.2197], ["Mn", "2e", 0.0778, 0.25, 0.6008], ["Np", "2e", 0.6689, 0.25, 0.1477], ["Se", "2e", 0.1101, 0.25, 0.868], ["Se", "2e", 0.5502, 0.25, 0.8358], ["Se", "2e", 0.7998, 0.25, 0.4715]], "relaxed_in": "r²SCAN+rVV10", "starting_structure": "a calculated one from the Alexandria database"}, "ground_state": {"method": "r²SCAN+rVV10", "program": "dft", "energy_above_hull_meV_per_atom": 33, "magnetic_order": "antiferromagnetic"}, "notes_on_the_results": {"notes": ["At Np the calculation gives a quadrupole coupling eQVzz of +25.31 mm/s, from Vzz = +12.9 at 40° to its shortest bond (to Se) and η = 0.26, with Vzz in 10²¹ V/m².", "No quadrupole coupling is given as a value, since the f shell may be partly filled, and this calculation can't be relied on for which of its orbitals are filled.", "No hyperfine field is given, since at Np it usually comes mostly from the 5f electrons' orbital moment, which needs spin–orbit coupling.", "The remaining notes are on the crystal's structure and ground state.", "The ground state's band edges weren't searched for again with spin–orbit coupling, so its gap with that may be too wide."]}, "run_times": {"this_property": ["r²SCAN+rVV10 single point with electric field gradients (24 atoms, 60 k-points, spin-polarised, 800 eV cutoff): 12 min on 32 vCPUs (AMD EPYC)."]}}